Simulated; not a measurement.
{"property": "capture of carriers at a defect's level", "host": "bixbyite In₂O₃", "formula": "In2O3", "space_group": "Ia-3", "defect": "Re on a site of In", "symbol": "Re_In", "level": "(+3/+2)", "lies_on": "site 2 of In's 2 kinds (6 O at a mean 2.19 Å in the crystal)", "series": ["Capture at the levels of Re_In in bixbyite In₂O₃", "Capture at the (+3/+2) level of Re_In in bixbyite In₂O₃, alone and with a neighbouring defect", "Capture at the (+3/+2) level of defects on a site of In in bixbyite In₂O₃", "Capture at the (+3/+2) level of Re on a cation's site, in several hosts"], "method": "Every value is calculated by DFT, and not measured, in our plane-wave PAW DFT code. Each is under its method's name: the screened hybrid HSE06; DD-r²SCAN, which is r²SCAN with a share of 1/ε∞ = 0.232 of unscreened exact exchange; the middle-range hybrid HISS; or plain r²SCAN, whose gap is too narrow. The cell has 160 sites, on r²SCAN's lattice, with one mean-value k-point and smooth cutoffs centred on 510 eV (HSE06 and HISS) and 540 eV (DD-r²SCAN and r²SCAN). Each charge's start came from a search of many sites, shapes and spins in r²SCAN and HSE06. HSE06 relaxed those starts. To find two states that a downhill path joins, one charge's structure is then given the other charge and relaxed. Each method relaxed both states at those spins, and followed each along the line through the minima, with closed shells kept unpolarised. Lower electronic states were searched for at both minima's structures, and not at the other points. The points take a looser SCF tolerance than the default, which moved a test's energy by under 0.2 meV. Where the carrier leaves its orbital on the defect, the difference of the two curves is extended as a straight line. Levels have Kumagai and Oba's correction (Phys. Rev. B 89, 195205), and count from that method's own band edges. The ions beyond the cell are added, as a second vibration that a point charge displaces, to the relaxation energies, Huang–Rhys factors, light, barriers and cross-sections. Cross-sections follow Alkauskas, Yan and Van de Walle (Phys. Rev. B 90, 075202), on each method's anharmonic curves. All take HSE06's electron–phonon coupling with the bands within 26 meV of the edge, uncorrected for the cell's charge, and a point charge's Sommerfeld factor at HSE06's harmonic mean mass. That analysis is by our own code. There is no spin–orbit coupling, dispersion term, vibrational entropy or narrowing of the gap by vibrations.", "lab_check": {"result": "This kind missed most of the marks that were set before it was compared with measurements. Only its levels passed. The figures are HSE06's, mostly for Si, Ge and GaN, and no gate oxide or silicon nitride was checked.", "levels": "Passed in HSE06 and DD-r²SCAN, and missed in the other two. 55 of 57 were found, and missed by 0.13 eV on average (10% of the gap), and by up to 0.67. DD-r²SCAN's missed by 0.13, HISS's by 0.18 and r²SCAN's by 0.28. Differences within a host missed by 0.14 eV, which is 90% of their mean size, though those over 0.2 eV had the right sign in 93% of pairs. The only three in oxides (Ga₂O₃ and ZnO) were all about 0.4 eV too shallow (34 to 71% of their depth). HSE06's gaps of GaN and AlN are 8% too narrow, and the other hybrids' 5 to 16% too wide. Oxides' gaps may be further off.", "relaxation_energies": "Missed. 20 were too large by 0.17 eV on average (53% of the measured mean), as an offset and not a factor, and the other hybrids' were larger still. In GaN about 0.07 eV of that comes from how the measured ones are defined. Changes within a host were good to 28%, and those over 0.1 eV had the right sign in 96% of pairs. Ten phonon energies were 37% too low, largely as they leave out the ions beyond the cell.", "light": "Missed. All 16 energies were too low, by 0.45 eV on average (17%; DD-r²SCAN's missed by 12% and HISS's by 11%) and by up to 1.3 in ZnO, though changes over 0.2 eV within a host all had the right sign. Ten widths in GaN were within 11% on average, but their order was unreliable.", "cross_sections": "Missed badly. 30 of 44 got a value. The 16 that release under three times their relaxation energy were off by a median factor of 10, and by up to 10⁵. The other 14 were off by a median factor of about 6,000, and by up to 10¹⁰ or more, nearly all too low, as were all 7 at attractive centres.", "barriers": "Missed. The cross-sections' own had a value for only 11, which missed by 0.02 eV on average, or as much as their size. Of the 16 classical barriers on the curves, 8 were under 0.1 eV, and the rest were 0.12 to 2.3 eV. So a high barrier or a small cross-section here doesn't show that the real capture is slow."}, "known_error": "A random sample, of 69 levels of 25 defects, was repeated in HSE06 in a cell about twice as large, at one k-point. In gaps over 2 eV the levels moved by 0.3% of the gap on average, the relaxation energies by 1.5% of their mean and the barriers by 5% of theirs. In narrower gaps those were 1.3%, 7% and 27%, the last mostly in a few cases. Cross-sections typically moved under twofold, but at worst by over 10⁵ (in Ge). By the later, fuller set of those repeats, about one in nine distances between the minima, and one in seven Huang–Rhys factors, moved by 10% or more. Searching 26 crossings in all coordinates changed their barriers by about 20% of their mean, and lowered 5 by over 0.1 eV. In a small cell, VASP's HSE06 repeated 172 sums of the two relaxation energies to 0.3% of their mean in the wider gaps, and to 0.5% in the narrower. In one more it ended in another electronic state, and was 55% higher. A barrier that rests on an extended curve is rough. Searching 47 defects again, with three times the random moves, found a state that was over 0.1 eV lower at 5 of their 154 stable charges (3%), all in oxides.", "definitions": "Q is the mass-weighted distance along the straight line from the higher charge's minimum (x = 0) to the lower's (x = 1). A charge's relaxation energy is its energy at the other's structure above its own minimum. Its phonon energy is from the cell's curvature along Q about that minimum, and its Huang–Rhys factor counts the phonons in its relaxation. A barrier on the curves is the least classical energy at which the two states meet, with the carrier at its band's edge. Tunnelling or a crossing off the line can make a real activation energy far lower, and a repulsive centre's field adds to it. Marcus's is (released − λ)²/4λ, for the mean relaxation energy λ, where the two are within twofold. A capture is inverted if it releases more than the final charge's relaxation energy. Light's energies are vertical ones, between the level and that band's edge. They're given where they lie in the gap and both charges keep the carrier on the defect, and don't show that it glows. A width is at half height, for a Gaussian. It takes one vibration along the line for all those in the cell, and so is narrower than they would give wherever soft and stiff ones both take part. A cross-section is for direct capture by many phonons alone, into one final structure, and is the coefficient over √(3kT/m), with the density-of-states mass. It leaves out capture through excited or hydrogen-like states, other vibrations, Auger capture and light, so a real one can be far larger. The carrier is taken to be in its band, though many oxides trap holes by themselves. A host's atom between the sites, with an empty site beside it, has sometimes just swung aside by about 1 Å, with its bonds whole. A small v is a vacancy.", "notes_with_values_in_HSE06_unless_they_name_another_method": ["In this host HSE06 traps a hole with no defect, about 0.12 eV from its band's edge. So a defect binds one only by as much as its level is deeper than that."], "band_gap_eV": {"HSE06": 2.6, "DD-r²SCAN": 3.52, "HISS": 3.55, "r²SCAN": 1.67}, "level_above_valence_band_eV": {"HSE06": 1.58, "DD-r²SCAN": 1.87, "HISS": 1.86, "r²SCAN": 0.97}, "distance_between_the_minima_u½Å": {"HSE06": 2.19, "DD-r²SCAN": 2.2, "HISS": 2.26, "r²SCAN": 2.03}, "longest_move_of_an_atom_Å": {"HSE06": 0.18, "DD-r²SCAN": 0.18, "HISS": 0.18, "r²SCAN": 0.17}, "part_of_each_relaxation_energy_from_ions_beyond_the_cell_eV": 0.22, "states": [{"charge": 3, "net_spin_μB": 1, "structure_in_HSE06": "One Re lies on a 6-fold site of In, with 6 O at 1.81 to 2.14 Å.", "relaxation_energy_eV": {"HSE06": 0.98, "DD-r²SCAN": 1.04, "HISS": 1.11, "r²SCAN": 0.85}, "phonon_energy_meV": {"HSE06": 38, "DD-r²SCAN": 40, "HISS": 40, "r²SCAN": 38}, "Huang_Rhys_factor": {"HSE06": 23.0, "DD-r²SCAN": 24.0, "HISS": 25.0, "r²SCAN": 20.0}}, {"charge": 2, "net_spin_μB": 2, "structure_in_HSE06": "One Re lies on a 6-fold site of In, with 6 O at 1.92 to 2.11 Å.", "relaxation_is_a_rough_one_from_an_extended_curve_in": "r²SCAN", "relaxation_energy_eV": {"HSE06": 1.04, "DD-r²SCAN": 1.1, "HISS": 1.16, "r²SCAN": 0.86}, "phonon_energy_meV": {"HSE06": 37, "DD-r²SCAN": 38, "HISS": 38, "r²SCAN": 37}, "Huang_Rhys_factor": {"HSE06": 25.0, "DD-r²SCAN": 26.0, "HISS": 28.0, "r²SCAN": 20.0}}], "electron_capture": {"reaction": "Re_In(+3) + e⁻ → Re_In(+2)", "centre": "attractive", "energy_released_eV": {"HSE06": 1.03, "DD-r²SCAN": 1.65, "HISS": 1.69, "r²SCAN": 0.7}, "barrier_rests_on_an_extended_curve_in": "DD-r²SCAN and r²SCAN", "barrier_on_the_curves_eV": {"HSE06": 0.0, "DD-r²SCAN": 0.07, "HISS": 0.06, "r²SCAN": 0.01}, "Marcus's_barrier_eV": {"HSE06": 0.0, "DD-r²SCAN": 0.08, "HISS": 0.07, "r²SCAN": 0.01}, "emitted_light_eV": {"DD-r²SCAN": 0.56, "HISS": 0.52}, "absorbed_light_that_frees_the_carrier_eV": {"HSE06": 2.01, "DD-r²SCAN": 2.69, "HISS": 2.8, "r²SCAN": 1.56}, "direct_multiphonon_cross_section_at_300_K_cm²": {"HSE06": 3.4e-14, "DD-r²SCAN": 5.9e-15, "HISS": 8.1e-15, "r²SCAN": 2.4e-14}, "its_range_among_the_hybrids_in_decades": 0.8, "in_HSE06": {"coupling_eV_per_u½Å": 0.016, "coupling_taken_at": "Re_In(+2)", "Sommerfeld_factor_at_300_K": 22.0, "coefficient_at_300_K_cm³_per_s": 8.6e-07, "cross_section_cm²": {"150 K": 7.9e-14, "450 K": 2e-14}, "its_activation_energy_near_300_K_eV": -0.03}}, "hole_capture": {"reaction": "Re_In(+2) + h⁺ → Re_In(+3)", "centre": "repulsive", "energy_released_eV": {"HSE06": 1.58, "DD-r²SCAN": 1.87, "HISS": 1.86, "r²SCAN": 0.97}, "barrier_rests_on_an_extended_curve_in": "HSE06, DD-r²SCAN, HISS and r²SCAN", "barrier_on_the_curves_eV": {"r²SCAN": 0.0}, "Marcus's_barrier_eV": {"HSE06": 0.08, "DD-r²SCAN": 0.15, "HISS": 0.11, "r²SCAN": 0.0}, "emitted_light_eV": {"HSE06": 0.59, "DD-r²SCAN": 0.83, "HISS": 0.75, "r²SCAN": 0.11}, "its_width_at_0_K_eV": {"HSE06": 0.47, "DD-r²SCAN": 0.49, "HISS": 0.5}, "absorbed_light_that_frees_the_carrier_eV": {"DD-r²SCAN": 2.96, "HISS": 3.02}, "doubts_on_the_cross_section": "A point charge overstates the repulsion of so heavy or weakly screened a carrier.", "direct_multiphonon_cross_section_at_300_K_cm²": {"HSE06": "under 1e-24", "DD-r²SCAN": "under 1e-24", "HISS": "under 1e-24", "r²SCAN": "under 1e-24"}, "in_HSE06": {"coupling_eV_per_u½Å": 0.0076, "coupling_taken_at": "Re_In(+3)", "Sommerfeld_factor_at_300_K": 2.3e-10}}, "agreement_between_methods": {"the_level_lies": {"in the gap's upper half": "HSE06, DD-r²SCAN, HISS and r²SCAN"}, "the_lower_barrier_on_the_curves_is": {"the electron's": "HSE06, DD-r²SCAN and HISS", "neither, within 0.05 eV or both too high": "r²SCAN"}, "the_electron's_capture_is": {"not inverted": "HSE06 and r²SCAN", "inverted": "DD-r²SCAN and HISS"}, "the_hole's_capture_is": {"inverted": "HSE06, DD-r²SCAN, HISS and r²SCAN"}, "range_of_λ_among_the_hybrids_as_percent_of_its_mean": 12}, "atoms_in_HSE06": {"orbital_that_takes_the_carrier": "By Löwdin's projections at x = 0.5 and one k-point, which can make like atoms differ, it has 57% on Re1 (mostly d), 10% on O2 (mostly p) and 10% on O1 (mostly p), and 1% on the half of the atoms that is furthest from the defect.", "bonds_and_near_distances_that_change_most_Å_from_+3_to_+2": ["O1–In4 2.527 → 2.330", "In3–O2 2.525 → 2.330", "In1–O2 2.500 → 2.370", "In2–O1 2.500 → 2.370", "O2–Re1 1.809 → 1.920", "O1–Re1 1.809 → 1.919"], "columns": "atom | place at x = 0, in Å from the defect's middle | move to x = 1, in Å | moments at x = 0 and 1, in μB | Bader charges likewise", "nearest_atoms": ["Re1 | 0.00 0.00 0.00 | 0.00 0.00 -0.04 | 0.74 1.49 | 2.90 2.62", "O1 | -1.14 1.30 -0.52 | -0.03 0.08 -0.15 | 0.00 0.06 | -1.12 -1.21", "O2 | 1.14 -1.30 -0.52 | 0.03 -0.08 -0.15 | 0.00 0.06 | -1.12 -1.21", "O3 | 0.88 0.99 1.32 | 0.00 0.02 0.03 | 0.07 0.08 | -1.18 -1.23", "O4 | -0.88 -0.99 1.32 | 0.00 -0.02 0.03 | 0.07 0.08 | -1.18 -1.23", "O5 | 1.32 1.12 -1.25 | 0.01 0.00 0.01 | 0.02 0.02 | -1.27 -1.27", "O6 | -1.32 -1.12 -1.25 | -0.01 0.00 0.01 | 0.02 0.02 | -1.27 -1.27", "In1 | 2.56 -0.29 -2.31 | -0.02 -0.03 0.03 | 0.00 0.01 | 1.97 1.97", "In2 | -2.56 0.29 -2.31 | 0.02 0.03 0.03 | 0.00 0.01 | 1.97 1.97", "In3 | -0.07 -2.56 -2.34 | 0.05 0.01 0.05 | 0.01 0.02 | 1.97 1.98", "In4 | 0.07 2.56 -2.34 | -0.05 -0.01 0.05 | 0.01 0.02 | 1.97 1.98"]}, "curves_in_HSE06": {"columns": "x | Q in u½Å | the cell's energy in eV above its own minimum, of Re_In(+3) | of Re_In(+2). Brackets mark a point that the curve leaves out, as one charge's electrons are changing their state there or before it, and a dash one that wasn't obtained.", "points": ["-1.60 | -3.51 | 2.620 | –", "-1.21 | -2.64 | 1.419 | –", "-0.82 | -1.78 | 0.618 | –", "-0.42 | -0.91 | 0.153 | (1.086)", "0.00 | 0.00 | 0.000 | 0.813", "0.25 | 0.55 | 0.051 | 0.453", "0.50 | 1.09 | 0.200 | 0.200", "0.75 | 1.64 | 0.438 | 0.050", "1.00 | 2.19 | 0.761 | 0.000", "1.42 | 3.10 | (1.420) | 0.139", "1.87 | 4.09 | – | 0.603", "2.32 | 5.08 | – | 1.411", "2.78 | 6.08 | – | 2.619"]}, "host_crystal": {"primitive_cell_Å": ["5.0785 5.0785 5.0785", "5.0785 -5.0785 -5.0785", "-5.0785 5.0785 -5.0785"], "supercell_matrix": [[-1, 1, 0], [-1, -1, -2], [-1, -2, -1]], "nearest_image_Å": 14.4, "means_over_directions_in_r²SCAN": {"optical_permittivity": 4.31, "static_permittivity": 10.5, "mean_longitudinal_optical_phonon_meV": 70}, "masses_of_one_band_and_valley_in_HSE06": {"electron": {"density_of_states": 0.22, "harmonic_mean": 0.22}, "hole": {"density_of_states": 5.0, "harmonic_mean": 4.4}}}, "run_times": ["HSE06 relaxation and search for lower electronic states in our DFT code, 3 runs (160 atoms): 31 to 43 s each on one H100.", "HSE06 in our DFT code: both charges' relaxations, the points of both curves, and the searches for lower electronic states (160 atoms): 263 s on one H100.", "HSE06 relaxation of the perfect supercell, and band edges in the primitive cell, in our DFT code (160 atoms): 18 s on one H200.", "HSE06 electron–phonon couplings with the band edges in our DFT code (160 atoms): 316 s on one H100.", "DD-r²SCAN in our DFT code: both charges' relaxations, the points of both curves, and the searches for lower electronic states (160 atoms): 335 s on one H100.", "DD-r²SCAN relaxation of the perfect supercell, and band edges in the primitive cell, in our DFT code (160 atoms): 17 s on one H100.", "HISS in our DFT code: both charges' relaxations, the points of both curves, and the searches for lower electronic states (160 atoms): 323 s on one H100.", "HISS relaxation of the perfect supercell, and band edges in the primitive cell, in our DFT code (160 atoms): 38 s on one H200.", "r²SCAN in our DFT code: both charges' relaxations, the points of both curves, and the searches for lower electronic states (160 atoms): 1,408 s on 32 vCPUs (AMD EPYC 9755).", "r²SCAN relaxation of the perfect supercell, and band edges in the primitive cell, in our DFT code (160 atoms): 28 s on 32 vCPUs (AMD EPYC)."]}